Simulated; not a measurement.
{"material": "amorphous Zn₅₅Al₂₆In₁₃Si₆ oxide", "family": "amorphous oxide semiconductors", "design": {"base": "Zn", "second": "Si", "second_percent": 6, "third": "In", "third_percent": 13, "fourth": "Al", "fourth_percent": 26}, "nominal_atomic_percent": {"Al": 11.53, "In": 5.76, "O": 55.65, "Si": 2.66, "Zn": 24.39}, "method": "One cell of this glass, which learned potentials quenched from the melt and DFT then relaxed. One cell's values scatter about the glass's. Springs kept the hot anions from pairing. So fast a quench leaves more disorder than a real glass has, and the composition may really crystallise or unmix. VASP then calculated the cells in r²SCAN+rVV10 at one k-point, without spin. A cell counts as relaxed if no force is over 0.15 eV/Å. A learned potential proposes how the ions follow a strain or a field, and directions in which it slides are pinned. That can leave one cell's modulus a fifth too high. The moduli are Voigt's averages, an upper bound. Neighbours are counted within 1.32 times the cation's usual distance to its three nearest anions, and their means are over the cations. The mean bond length averages each kind of bond's median. The formation energy is from the elements' crystals and molecules, whose runs had their own cutoff and k-meshes, with no correction. The electrons' responses are plain r²SCAN's. The spectrum is of independent electrons on a finer mesh, with the empty bands raised by HSE06's shift. Tauc's line is fitted where α is 30,000 to 200,000 per cm, and no gap is given where it ends well below the cells' lowest transitions. The index is at 633 nm, from ε∞ in a finite field, with that spectrum's dispersion.", "check_against_measurements": {"summary": "Against measurements on dense films and bulk glasses of oxides and oxynitrides, this method's mean error, and its root-mean-square error in a change, were: density 1% low and 5% (45 cases); Young's modulus 18% low and 21% (29 cases); index 1% high and 3% (34 cases); dielectric constant κ 3% low and 37% (76 cases); Tauc gap 13% low and 23% (31 cases, and 1 with no value). Over amorphous materials of all sorts, they were 1% high and 2% for 50 bond lengths, and 1% high and 13% for 53 coordination numbers. No formation energy or thermal conductivity was compared.", "properties": {"density": {"bar": "met", "least_change_taken_as_resolved": "12%"}, "Young's modulus": {"bar": "missed, with an error in a change of 21% (23% among films), against a bar of 11% and 64% for predicting no change", "least_change_taken_as_resolved": "26%"}, "refractive index": {"bar": "missed, with an error in a change of 4.1% among films, against a bar of 3.5% and 19% for predicting no change", "least_change_taken_as_resolved": "7%"}, "dielectric constant κ": {"bar": "missed, with an error in a change of 37% (45% among films), against a bar of 15% and 90% for predicting no change", "least_change_taken_as_resolved": "57%"}, "mean bond length": {"bar": "missed, with an error in a change of 2.7% among films, against a bar of 2% and 22% for predicting no change", "least_change_taken_as_resolved": "4%"}, "mean coordination number": {"bar": "missed, with an error in a change of 13% (15% among films), against a bar of 10% and 69% for predicting no change", "least_change_taken_as_resolved": "17%"}}}, "atoms_in_the_cell": {"Al": 12, "In": 6, "O": 56, "Si": 2, "Zn": 25}, "density_g_per_cm3": 4.828, "youngs_modulus_gpa": 100.531, "mean_coordination": 4.289, "mean_bond_length_angstrom": 1.939, "formation_energy_ev_per_atom": -2.152, "bulk_modulus_gpa": 105.814, "shear_modulus_gpa": 37.465, "failures": [], "structure_from_the_learned_potential": {"cubic_cell_side_angstrom": 10.754, "positions_angstrom": {"Al": [[0.068, 3.463, 6.445], [7.991, 9.478, 8.119], [7.464, 3.267, 1.354], [4.404, 2.888, 7.262], [0.424, 9.069, 8.052], [2.371, 6.893, 0.593], [9.67, 0.039, 1.895], [8.31, 5.731, 1.004], [3.855, 7.656, 9.087], [2.0, 0.789, 6.214], [5.317, 8.905, 6.845], [10.174, 7.636, 2.361]], "In": [[1.676, 5.584, 7.814], [9.061, 5.091, 4.104], [6.244, 0.617, 2.306], [6.94, 1.369, 7.196], [3.611, 9.892, 1.22], [8.75, 3.86, 9.028]], "O": [[2.923, 8.659, 2.839], [10.446, 6.601, 3.813], [1.078, 8.552, 4.947], [1.513, 0.936, 9.48], [3.224, 6.212, 4.595], [3.612, 4.436, 7.233], [9.641, 9.842, 7.639], [5.712, 7.179, 6.589], [5.699, 7.214, 3.296], [8.372, 7.971, 5.311], [4.215, 0.792, 2.397], [4.186, 9.326, 5.634], [0.808, 6.947, 1.447], [7.75, 7.948, 8.827], [8.332, 0.767, 5.521], [10.35, 9.354, 2.643], [6.222, 2.091, 0.544], [2.163, 0.638, 4.502], [7.085, 5.059, 4.534], [8.644, 2.827, 0.065], [0.088, 7.355, 7.549], [0.754, 9.194, 9.744], [1.886, 5.996, 9.859], [3.224, 8.226, 10.626], [2.972, 7.257, 7.569], [9.274, 5.711, 10.27], [0.612, 1.807, 6.541], [7.999, 10.702, 1.447], [9.015, 4.436, 2.076], [9.562, 3.468, 5.233], [6.763, 4.882, 0.856], [1.671, 10.583, 1.169], [4.625, 9.179, 8.479], [3.994, 3.371, 10.717], [0.106, 3.952, 8.241], [1.73, 3.377, 2.971], [5.034, 6.398, 9.393], [4.238, 3.762, 3.727], [7.176, 2.494, 2.988], [5.439, 2.495, 8.712], [10.156, 0.374, 0.2], [3.325, 1.496, 7.15], [0.885, 3.605, 0.418], [1.147, 4.741, 5.945], [10.04, 1.453, 2.834], [7.303, 0.026, 9.119], [1.719, 10.05, 7.251], [6.439, 9.75, 3.64], [8.516, 7.289, 1.787], [8.05, 5.311, 7.8], [3.477, 5.728, 1.397], [6.775, 9.88, 6.838], [5.652, 9.403, 0.995], [5.696, 2.566, 6.096], [4.315, 0.635, 10.168], [8.712, 2.073, 7.99]], "Si": [[0.866, 10.603, 10.528], [4.966, 2.148, 10.261]], "Zn": [[5.822, 9.887, 9.953], [4.54, 5.693, 3.13], [7.772, 9.754, 5.004], [2.53, 8.574, 6.148], [3.111, 1.952, 3.404], [9.234, 6.746, 8.482], [4.629, 8.813, 3.844], [2.68, 3.859, 1.335], [10.75, 2.991, 2.027], [4.16, 6.038, 6.324], [6.88, 8.406, 2.153], [8.306, 0.965, 10.438], [0.921, 2.697, 9.495], [0.303, 5.41, 0.089], [6.026, 3.456, 4.398], [1.834, 7.196, 3.705], [6.807, 6.901, 4.923], [9.768, 0.855, 6.861], [2.414, 4.398, 4.509], [1.409, 9.961, 3.44], [10.216, 7.736, 5.546], [8.778, 2.017, 4.155], [6.563, 6.41, 8.258], [4.955, 5.178, 0.09], [3.184, 0.182, 8.605]]}}, "structure_relaxed_by_dft": {"cubic_cell_side_angstrom": 10.737, "positions_angstrom": {"Al": [[0.07, 3.47, 6.434], [7.981, 9.452, 8.11], [7.441, 3.256, 1.359], [4.408, 2.879, 7.258], [0.437, 9.045, 8.042], [2.37, 6.896, 0.591], [9.644, 0.036, 1.887], [8.282, 5.719, 1.001], [3.846, 7.652, 9.063], [2.005, 0.787, 6.209], [5.306, 8.904, 6.823], [10.155, 7.627, 2.348]], "In": [[1.67, 5.588, 7.805], [9.051, 5.096, 4.102], [6.238, 0.609, 2.32], [6.942, 1.353, 7.185], [3.606, 9.887, 1.212], [8.732, 3.856, 9.015]], "O": [[2.918, 8.648, 2.823], [10.449, 6.586, 3.79], [1.073, 8.555, 4.931], [1.524, 0.928, 9.458], [3.21, 6.212, 4.588], [3.609, 4.428, 7.234], [9.631, 9.805, 7.632], [5.692, 7.181, 6.571], [5.69, 7.199, 3.278], [8.373, 7.926, 5.321], [4.211, 0.774, 2.425], [4.184, 9.358, 5.615], [0.806, 6.947, 1.436], [7.729, 7.934, 8.845], [8.34, 0.753, 5.531], [10.325, 9.34, 2.633], [6.195, 2.085, 0.567], [2.136, 0.648, 4.493], [7.078, 5.055, 4.532], [8.616, 2.826, 0.069], [0.1, 7.331, 7.547], [0.747, 9.177, 9.737], [1.886, 5.991, 9.846], [3.215, 8.231, 10.595], [2.963, 7.256, 7.552], [9.249, 5.695, 10.253], [0.628, 1.819, 6.547], [7.977, 10.678, 1.433], [8.988, 4.427, 2.077], [9.55, 3.47, 5.225], [6.737, 4.868, 0.853], [1.669, 10.585, 1.176], [4.614, 9.175, 8.456], [3.966, 3.358, 10.693], [0.108, 3.96, 8.223], [1.707, 3.382, 2.962], [5.026, 6.401, 9.376], [4.22, 3.758, 3.729], [7.168, 2.485, 2.992], [5.438, 2.475, 8.709], [10.137, 0.38, 0.197], [3.329, 1.488, 7.144], [0.87, 3.585, 0.4], [1.134, 4.764, 5.933], [10.023, 1.44, 2.831], [7.291, 0.024, 9.097], [1.718, 10.028, 7.237], [6.451, 9.728, 3.645], [8.501, 7.277, 1.776], [8.04, 5.306, 7.777], [3.467, 5.724, 1.395], [6.775, 9.849, 6.828], [5.638, 9.379, 0.999], [5.702, 2.559, 6.092], [4.3, 0.617, 10.173], [8.707, 2.071, 7.987]], "Si": [[0.866, 10.593, 10.513], [4.948, 2.134, 10.256]], "Zn": [[5.826, 9.851, 9.94], [4.525, 5.687, 3.12], [7.793, 9.72, 5.004], [2.541, 8.555, 6.108], [3.104, 1.961, 3.405], [9.223, 6.745, 8.484], [4.626, 8.807, 3.828], [2.652, 3.859, 1.318], [10.709, 2.987, 2.011], [4.156, 6.019, 6.302], [6.878, 8.391, 2.143], [8.298, 0.964, 10.405], [0.924, 2.688, 9.456], [0.298, 5.398, 0.092], [6.019, 3.451, 4.395], [1.819, 7.189, 3.689], [6.784, 6.9, 4.905], [9.781, 0.844, 6.875], [2.385, 4.397, 4.496], [1.403, 9.958, 3.418], [10.219, 7.704, 5.543], [8.774, 2.009, 4.164], [6.552, 6.4, 8.235], [4.934, 5.163, 0.079], [3.191, 0.148, 8.586]]}}, "run_times": ["melt and quench on the learned potential PET-MAD-S 1.6 (with VASP's single points, to correct its pressure), 6 runs (97 to 104 atoms): 1,605 to 3,717 s each on 16 vCPUs (AMD EPYC, Intel Xeon).", "r²SCAN+rVV10 relaxation in VASP, 6 runs (97 to 104 atoms): 867 to 2,267 s each on 16 vCPUs (AMD EPYC, Intel Xeon).", "r²SCAN response to a field in VASP, 4 runs (97 to 104 atoms): 1,354 to 2,177 s each on 16 vCPUs (AMD EPYC, Intel Xeon).", "r²SCAN+rVV10 force constants in VASP, 4 runs (97 to 104 atoms): 1,262 to 1,993 s each on 16 vCPUs (AMD EPYC, Intel Xeon).", "r²SCAN+rVV10 elastic constants in VASP, 6 runs (97 to 104 atoms): 2,206 to 3,819 s each on 16 vCPUs (AMD EPYC, Intel Xeon).", "HSE06 levels in VASP, 4 runs (97 to 104 atoms): 223 to 281 s each on 16 vCPUs (AMD EPYC, Intel Xeon).", "r²SCAN optical spectrum in VASP, 4 runs (97 to 104 atoms): 1,254 to 1,785 s each on 16 vCPUs (AMD EPYC)."]}